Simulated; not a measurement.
{"formula": "NaVIO6", "space_group": "P312", "property": "effective masses", "method": {"name": "r²SCAN without spin–orbit coupling or phonons, as the bare bands' conductivity masses, averaged over each edge's carriers at 300 K", "program": "The DFT code and BoltzTraP2 26.3.1"}, "notes": ["A carrier's mass is the harmonic mean over directions.", "The distance to the next band is the least at one k-point, among the states within 0.1 eV of the edge.", "The masses are averaged over magnetic domains.", "The moments are held in their order, which a real crystal may have lost at 300 K. Another order, even of nearly the same energy, can halve or double a heavy mass.", "Values are capped at 50 mₑ. A heavier mass is only rough, and the interpolation's noise can make it far too light.", "The remaining notes are on the crystal's structure and ground state.", "r²SCAN can choose the wrong magnetic order, or give one to a crystal that really has none."], "caution": "Some of these results are doubtful; see the notes after them.", "values": {"electron_mass_mₑ": 7.8, "electron_masses_by_direction_mₑ": {"in the ab plane": 5.3, "along c": "over 50"}, "electron_density_of_states_mass_mₑ": 11, "effective_density_of_conduction_states_at_300_K_per_cm3": 8.9e+20, "distance_to_the_next_conduction_band_of_its_spin_eV": 0.13, "hole_mass_mₑ": 4.9, "hole_masses_by_direction_mₑ": {"in the ab plane": 3.5, "along c": 20}, "hole_density_of_states_mass_mₑ": 5.0, "effective_density_of_valence_states_at_300_K_per_cm3": 2.8e+20, "distance_to_the_next_valence_band_of_its_spin_eV": 1.92}, "structure": {"cell": {"a": 5.103, "c": 5.118}, "sites": [["Na", "1a", 0, 0, 0], ["V", "1d", "1/3", "2/3", 0.5], ["I", "1f", "2/3", "1/3", 0.5], ["O", "6l", 0.388, 0.0045, 0.7087]], "relaxed_in": "r²SCAN", "starting_structure": "a calculated one from the Alexandria database"}, "ground_state": {"method": "r²SCAN", "program": "dft", "energy_above_hull_meV_per_atom": 98, "magnetic_order": "antiferromagnetic"}, "notes_on_the_results": {"notes": ["Electrons: 5.27 mₑ in the ab plane and 210 along c, with a harmonic mean of 7.81. Their density-of-states mass, with all bands and valleys, is 10.8 mₑ. At the edge's own wavevector, the next band of its spin lies 0.31 eV higher. Among the states within 0.1 eV of the edge, that vertical distance falls to about 0.13 eV.", "The gap of these bands, 0.77 eV, is well under HSE06's, 2.80, but HSE06 can overstate the gaps of such compounds, so either may be the nearer.", "The magnetic cell is twice as large as the crystal's primitive cell. That folds the bands, so the next band can be the same one, brought from another wavevector.", "The remaining notes are on the crystal's structure and ground state.", "In its magnetic order, a distortion strains the crystal by up to 0.3% and shifts atoms by up to 0.01 Å, which is averaged out in the structure that is given.", "Without a U, the gap in r²SCAN of a compound with moments on an open d shell can be several times too narrow."], "on_the_method": {"known_error": "We have no test on magnets or on bands as narrow as its electrons' and holes', whose masses depend strongly on the functional, and whose real carriers often hop as small polarons."}}, "run_times": {"this_property": ["r²SCAN single point with band energies, 4 runs (18 atoms, 256 k-points, spin-polarised): from 34 s (bands at 78 k-points) to 2.3 min (bands at 320 k-points) on 16 vCPUs (Intel Xeon), summing to 6.0 min.", "BoltzTraP2, band interpolation and Boltzmann transport (18 atoms, 8 bands, 333 irreducible k-points): 5 s on 4 vCPUs (Intel Xeon).", "Together these used 97 vCPU-minutes."]}}